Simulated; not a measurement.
{"formula": "CaGa2As2", "space_group": "R-3m", "property": "point defect", "of": {"defect": "S on As's site"}, "method": {"name": "HSE06 supercell at one k-point, with the atoms held where r²SCAN left them after a search in PBEsol, and corrected for its size", "program": "VASP 6.6.1, with our DFT code for the band gap and the permittivities, and pydefect 0.10.1 for the correction", "known_error": "Twenty donors' levels were 0.13 eV from measured ones on average, but the eight deeper than 0.1 eV were 0.3 off and the worst 1.2."}, "notes": ["Charges from +1 to −1 were calculated, in a supercell of 50 atoms whose images lie 10.3 Å apart. There, at one mean-value k-point, away from Γ, VASP relaxed 13 defect structures with PBEsol, and then, with r²SCAN, the best at each charge that the defect held. A relaxation stops, often at its first step in the second functional, once it is predicted to gain under 4 meV more in the first or 8 meV in the second, and that gain is counted. One that runs out of steps may have up to 50 meV left. The size correction (after Kumagai and Oba) uses a static permittivity of 16.5 to 19.5 by axis, from our DFT code's perturbation theory with r²SCAN. That functional gives this crystal a direct gap of only 0.23 eV, so the permittivity is a rough one, from a coarse k-mesh that avoids the points of high symmetry.", "Only the nearest neighbours are listed, so longer bonds may be left out.", "A shallow level's depth isn't the hybrid's own, since the model takes its mass and permittivity from the study in r²SCAN."], "caution": "Some of these results are doubtful; see the notes after them.", "values": {"host_band_gap_eV": 0.4, "stable_charges": [1, 0], "transition_levels": [{"charges": "+1/0", "above_valence_band_eV": 0.39, "below_conduction_band_eV": 0.01, "kind": "shallow donor"}]}, "structure": {"cell": {"a": 3.987, "c": 24.966}, "sites": [["Ca", "3a", 0, 0, 0], ["Ga", "6c", 0, 0, 0.4513], ["As", "6c", 0, 0, 0.2564]], "relaxed_in": "r²SCAN", "starting_structure": "a calculated one from the Materials Project"}, "ground_state": {"method": "r²SCAN", "program": "our DFT code", "energy_above_hull_meV_per_atom": 0, "magnetic_order": "none"}, "notes_on_the_results": {"notes": ["VASP then ran HSE06 on three of the defect's structures and on the perfect cell, with the atoms held. Those are the states that were stable in r²SCAN or might become so, and the hybrid hasn't tested any other charge. The valence-band top is the perfect cell's highest level, moved by r²SCAN's step from its k-point to the true top, and the gap of 0.4 eV is HSE06's by our DFT code.", "As the Fermi level rises through the gap, the defect's charge goes from +1 to 0. (+1/0) is shallow: no deeper state of its electron was found, and a hydrogen-like model with a calculated band mass of 0.23 free-electron masses binds it by roughly 0.01 eV. No negative state was found to be stable in the gap (though the crossing (+1/−1) lies only 0.13 eV inside the conduction band).", "Counting from the valence-band top, the study from r²SCAN's energies, in the same gap, has (+1/0) shallow, about 0.01 eV from the conduction-band bottom by a hydrogen-like model; (0/−1) at 0.39 eV.", "At a charge of +1, it has 3 Ga at 2.57 to 2.59 Å and 3 Ca at 2.98 Å, where As had 3 Ga at 2.52 Å and 3 Ca at 3.00 Å.", "Another form of this crystal is 2 meV per atom lower, so this one may be unstable to a distortion that this supercell can't hold.", "The remaining notes are on the crystal's structure and ground state.", "In r²SCAN, a gap as narrow as this crystal's is often half the real one, or less."]}, "run_times": {"this_property": ["Our DFT code, r²SCAN single point (5 atoms, 100 k-points): 5 s on 4 vCPUs (Intel Xeon 6975P-C).", "Our DFT code, HSE06 single point with band energies, 2 runs (5 atoms, 196 k-points, bands at 3 k-points): 32 to 47 s each on 16 vCPUs (AMD EPYC).", "Our DFT code, r²SCAN single point with band energies (5 atoms, 200 k-points, bands at 4 k-points): 8 s on 4 vCPUs (AMD EPYC 9R45).", "Our DFT code, r²SCAN DFPT permittivity and Born charges with their ground state (5 atoms, 100 k-points): 3.2 min on 4 vCPUs (Intel Xeon 6975P-C).", "Our DFT code, r²SCAN DFPT Γ-point phonons with their ground state (5 atoms, 100 k-points): 12 min on 4 vCPUs (AMD EPYC 7R32).", "pydefect, finite-size charge corrections, 15 runs: 2 to 3 s each on 4 vCPUs, summing to 37 s.", "Its runs, timed or not, include those on the perfect crystal, and the semilocal search for the defect's structures."]}}